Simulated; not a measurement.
{"formula": "Lu2Co3Si5", "space_group": "C2/c", "property": "Bader charges", "method": {"name": "r²SCAN, with Bader's analysis of the density", "program": "our DFT code", "known_error": "In our tests on over 100 crystals, our DFT code's and VASP's mean charges of an element differed by 0.01 e in the median, and by about 0.3 e at most, in perchlorates, where our DFT code's match a calculation with all the electrons."}, "notes": ["Sites are numbered by element in the order of the structure's list, and are given only where an element's atoms differ by 0.05 e or more.", "A Bader charge is not an oxidation state: in a salt it's usually smaller, and in an alloy it also counts how the atoms share the space.", "Our own script averages the atoms' charges, and gives any maximum of the density on a bond between two like atoms of a non-metal or metalloid to those atoms.", "Electrons between the atoms, as in an electride, count as an atom's unless the density has a maximum there.", "The remaining notes are on the crystal's structure and ground state.", "r²SCAN can give a metal moments that are too large, or that the real one lacks, and can choose the wrong order."], "caution": "The crystal's structure or ground state is in some doubt; see the notes after the results.", "structure": {"cell": {"a": 10.532, "b": 11.245, "c": 5.4, "beta": 118.29}, "sites": [["Lu", "8f", 0.2326, 0.1375, 0.2354], ["Co", "4e", 0, 0.5035, 0.25], ["Co", "8f", 0.098, 0.139, 0.6276], ["Si", "4e", 0, 0.0128, 0.25], ["Si", "4e", 0, 0.2711, 0.25], ["Si", "4e", 0, 0.7126, 0.25], ["Si", "8f", 0.1654, 0.402, 0.1668]], "relaxed_in": "r²SCAN", "starting_structure": "a calculated one from the Materials Project"}, "values": {"mean_charges_e": {"Lu": 1.64, "Co": -0.85, "Si": -0.15}, "charges_of_unlike_sites_e": {"Co1": -0.48, "Co2": -1.03, "Si1": 0.17, "Si2": -0.25, "Si3": -0.06, "Si4": -0.3}, "mean_basin_volumes_Å3": {"Lu": 13.3, "Co": 13.9, "Si": 14.5}}, "ground_state": {"method": "r²SCAN", "program": "our DFT code", "energy_above_hull_meV_per_atom": 0, "magnetic_order": "antiferromagnetic", "kind_of_order_is_decided_in_this_method": false}, "notes_on_the_results": {"notes": ["The remaining notes are on the crystal's structure and ground state.", "The magnetic order is undecided, since the lowest states are too close to rank with confidence."]}, "run_times": {"this_property": ["Our DFT code, r²SCAN single point with Bader charges (40 atoms, 180 k-points, spin-polarised): 4.9 min on 16 vCPUs (AMD EPYC)."]}}